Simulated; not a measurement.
{"formula": "Mg5NiPt4", "space_group": "P4/mmm", "property": "optical response and colour of a metal", "method": {"name": "r²SCAN", "program": "dft", "known_error": "In our tests on 21 metals, its reflectance near 633 nm missed the measured one by 4 percentage points in the median, but by 19 to 28 in copper, TiN and AuAl₂, and in an earlier test by 38 in VN."}, "notes": ["The spectrum is that of independent particles, without local fields or spin–orbit coupling. The free electrons' damping isn't calculated, but taken as 0.1 eV. The transitions between bands are smeared by 0.1 eV, and their lifetimes, which would smooth peaks and dips, are left out.", "A reflectance is a flat surface's at normal incidence, and the colour is that of its mirror reflection in daylight. They and ε are means over polarisations. The film is free-standing and has that mean ε, and the sunlight is AM1.5G. The sphere is far smaller than the wavelength, and a value for a range is a mean over photon energy.", "The lowest plasmon is taken as the first energy at which ε₁ rises through zero with an ε₂ under 2, or under 5 if that zero is sharp. The strongest peak of energy loss can lie far higher. Over 8 eV ε₁ often grazes zero, so the plasmon can be many eV wide, and another zero could have counted. Its energy hasn't been tested against measurement."], "structure": {"cell": {"a": 2.982, "c": 16.989}, "sites": [["Mg", "1a", 0, 0, 0], ["Mg", "2g", 0, 0, 0.2044], ["Mg", "2g", 0, 0, 0.4068], ["Ni", "1d", 0.5, 0.5, 0.5], ["Pt", "2h", 0.5, 0.5, 0.1025], ["Pt", "2h", 0.5, 0.5, 0.3071]], "relaxed_in": "r²SCAN", "starting_structure": "a calculated one from the Alexandria database"}, "values": {"unscreened_plasma_energy_of_free_electrons_eV": 6.54, "least_unscreened_plasma_energy_over_polarisations_eV": 6.3, "polarisation_of_plasmon_and_onset": "none, as they are those of the mean ε", "lowest_plasmon_eV": 15.16, "interband_onset_eV": null, "reflectance_percent": {"450 nm": 60, "550 nm": 60, "633 nm": 65, "650 nm": 67}, "permittivity_at_633_nm": {"ε1": -9.7, "ε2": 15}, "interband_ε2": {"0.5 eV": 30, "0.75 eV": 24, "1 eV": 28, "1.25 eV": 27, "1.5 eV": 22, "2 eV": 14, "3 eV": 9.7, "5 eV": 4.7}, "plasmonic_quality_−ε1/ε2_at_633_nm": 0.64, "colour_CIELAB": {"L*": 82, "a*": 2, "b*": 1, "C*": 2}, "sunlight_absorbed_by_an_opaque_piece_percent": 31, "daylight_through_a_10_nm_film_percent": 27, "width_of_hyperbolic_range_eV": 0.0, "absorption_of_a_small_sphere_in_water_um2_per_um3": {"400 to 700 nm": 19, "700 to 1350 nm": 4.3}, "mean_interband_ε2_from_800_to_2500_nm": 26}, "ground_state": {"method": "r²SCAN", "program": "dft", "energy_above_hull_meV_per_atom": 33, "magnetic_order": "none"}, "notes_on_the_results": {"notes": ["The free electrons' plasma energy is 6.54 eV (6.3 across c and 7.0 along c). The mean ε₁ first rises through zero at 7.41 eV, but with an ε₂ of 2.8 that is too damped to count as a plasmon. With such a loss a zero counts only if its width is under a fifth of its energy, and this one's width is more than that energy. The lowest zero that is sharp, or has little loss, is the plasmon at 15.16 eV.", "The mean ε₂ of the transitions between bands is already over 1 at 0.3 eV, the lowest energy that is looked at, so no onset is given. A clear window, in which it stays under 1 just above the plasmon, is looked for only where the plasmon lies under 5 eV.", "At 633 nm, depending on the polarisation, it reflects 63% across c and 70% along c, a contrast of 7 points.", "The absorption of a small sphere of it in water has no strong, clear peak between 0.5 and 5 eV, but rises to 97 μm² per μm³ by 5 eV. The sphere's plasmon needs ε₁ near −3.5 and a small ε₂.", "From 7.06 eV to 7.54 eV, ε₁ is negative for one polarisation and positive for another. But to count as hyperbolic it has to be larger in size than ε₂ in both, and no such range is 0.05 eV wide. Within that stretch it comes nearest at 7.24 eV, where ε is −0.24 + 2.9i across c and 0.22 + 2.7i along c."]}, "run_times": {"this_property": ["r²SCAN single point with independent-particle optics (10 atoms, 400 k-points, 144 bands, k·p interpolation between the k-points): 2.3 min on 4 vCPUs (AMD EPYC)."]}}